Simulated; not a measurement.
{"formula": "Cu2ZnSnTe3Se", "space_group": "Cm", "property": "Seebeck coefficient against doping and temperature", "of": {"carriers": "electrons"}, "method": {"name": "Boltzmann equation at a constant relaxation time, on HSE06's bands with spin–orbit coupling, as our own script fitted them to its levels and r²SCAN's", "program": "The DFT code and BoltzTraP2 26.3.1", "known_error": "In our tests on five undoped semimetals at 300 K, it had the wrong sign in two, and missed the measured coefficients by 8 to 79 μV/K, while it gave another, Fe₂VAl, a false gap of about 1 eV. In later tests with the DFT code on ScAs and WSi₂, whose bands overlap by over 1 eV, it had the right signs, and missed their small coefficients by up to 7 μV/K. Our only test on a doped crystal whose bands overlap by over 0.1 eV in r²SCAN was Cu₃SbSe₄, which is really a semiconductor, and there it missed measured coefficients by up to 370 μV/K."}, "notes": ["BoltzTraP2 interpolated the bands from 480 k-points that symmetry leaves distinct, and misses further points near the edges by about 1 meV.", "The undoped values hang on the gap, and the coefficient above all on the assumption that electrons and holes have the same relaxation time. At 300 K they hold only for a perfect crystal, since a real one's defects can outnumber so few carriers.", "Each mass is that of one parabolic band with as many electrons and the same conductivity or Seebeck coefficient. Those are of the electrons alone, and count the undoped crystal's own among them.", "The values without an axis are for grains of all orientations side by side. In so low a symmetry the axes are the conductivity's principal ones, which are found anew at each doping and temperature.", "While one sign of carrier conducts, the coefficient depends on how the relaxation time changes with energy, and not on its length. The second set of values has scattering in proportion to the density of states, which in doped crystals missed measurements by more, nearly always falling short, and sometimes had the wrong sign.", "Doping only moves the Fermi level in the static crystal's bands, which is crude at 10²¹ per cm³. Phonon drag and polarons are left out, and whether the crystal can be so doped or so heated isn't calculated.", "The remaining notes are on the crystal's structure and ground state.", "r²SCAN+rVV10 puts Cu's and Ag's filled d levels too high, so such a compound's gap is typically 0.6 to 1.1 eV too narrow, and can close."], "caution": "Some of these results are doubtful; see the notes after them.", "structure": {"cell": {"a": 8.444, "b": 8.486, "c": 7.312, "beta": 125.16}, "sites": [["Cu", "4b", 0, 0.2371, 0], ["Zn", "2a", 0.48, 0, 0.4782], ["Sn", "2a", 0.0043, 0, 0.483], ["Te", "2a", 0.5993, 0, 0.2122], ["Te", "4b", 0.1306, 0.2619, 0.7618], ["Se", "2a", 0.1218, 0, 0.2209]], "relaxed_in": "r²SCAN+rVV10", "starting_structure": "a calculated one from the Open Quantum Materials Database"}, "values": {"net_doping_per_cm3": [1e+18, 1e+19, 1e+20, 1e+21], "seebeck_coefficient_microvolt_per_K": {"300 K": [-299, -127, -51, null], "600 K": [-208, -214, -99, null], "900 K": [-95, -208, -142, null]}, "seebeck_coefficient_with_scattering_by_density_of_states_microvolt_per_K": {"300 K": [-248, -82, -3, null], "600 K": [-248, -144, -20, null], "900 K": [-174, -164, -44, null]}, "seebeck_coefficient_by_axis_microvolt_per_K": {"best conducting": {"300 K": [-301, -129, -50, null], "600 K": [-198, -216, -98, null], "900 K": [-90, -208, -144, null]}, "second": {"300 K": [-300, -126, -56, null], "600 K": [-183, -217, -108, null], "900 K": [-142, -231, -155, null]}, "third": {"300 K": [-295, -125, -48, null], "600 K": [-247, -208, -89, null], "900 K": [-56, -183, -122, null]}}, "conductivity_over_relaxation_time_1e18_per_ohm_m_s": {"300 K": [0.12, 1.2, 10, null], "600 K": [0.23, 1.2, 9.6, null], "900 K": [0.86, 1.4, 8.9, null]}, "conductivity_over_relaxation_time_by_axis_1e18_per_ohm_m_s": {"best conducting": {"300 K": [0.16, 1.5, 13, null], "600 K": [0.3, 1.5, 13, null], "900 K": [1.1, 1.8, 12, null]}, "second": {"300 K": [0.11, 1.1, 9.1, null], "600 K": [0.19, 1.0, 8.9, null], "900 K": [0.72, 1.2, 8.5, null]}, "third": {"300 K": [0.11, 1.0, 7.9, null], "600 K": [0.19, 0.94, 7.4, null], "900 K": [0.72, 1.1, 6.5, null]}}, "undoped_seebeck_coefficient_microvolt_per_K": {"300 K": -115, "600 K": -86, "900 K": -70}, "undoped_seebeck_coefficient_with_scattering_by_density_of_states_microvolt_per_K": {"300 K": -355, "600 K": -229, "900 K": -171}, "undoped_seebeck_coefficient_by_axis_microvolt_per_K": {"best conducting": {"300 K": -57, "600 K": -68, "900 K": -65}, "second": {"300 K": -85, "600 K": -54, "900 K": -30}, "third": {"300 K": -254, "600 K": -151, "900 K": -120}}, "undoped_conductivity_over_relaxation_time_1e18_per_ohm_m_s": {"300 K": 0.0044, "600 K": 0.18, "900 K": 0.83}, "undoped_conductivity_over_relaxation_time_by_axis_1e18_per_ohm_m_s": {"best conducting": {"300 K": 0.0059, "600 K": 0.24, "900 K": 1.1}, "second": {"300 K": 0.0039, "600 K": 0.16, "900 K": 0.7}, "third": {"300 K": 0.0033, "600 K": 0.14, "900 K": 0.69}}, "undoped_carriers_of_each_sign_per_cm3": {"300 K": 2.2e+16, "600 K": 1e+18, "900 K": 5.2e+18}, "fermi_level_above_the_conduction_band_bottom_eV": {"300 K": [-0.02, 0.07, 0.28, null], "600 K": [-0.08, 0.03, 0.26, null], "900 K": [-0.08, -0.01, 0.22, null]}, "conductivity_mass_in_electron_masses": {"300 K": [0.23, 0.23, 0.28, null], "600 K": [0.24, 0.25, 0.29, null], "900 K": [0.27, 0.27, 0.32, null]}, "seebeck_mass_in_electron_masses": {"300 K": [0.22, 0.23, 0.37, null], "600 K": [0.25, 0.26, 0.38, null], "900 K": [0.31, 0.31, 0.41, null]}, "highest_power_factor_over_relaxation_time_1e10_W_per_m_K2_s": {"300 K": 2.9, "600 K": 10, "900 K": 20}, "doping_at_that_power_factor_per_cm3": {"300 K": 2e+20, "600 K": 2e+20, "900 K": 3e+20}, "seebeck_coefficient_at_that_power_factor_microvolt_per_K": {"300 K": -44, "600 K": -78, "900 K": -98}, "with_a_coefficient_of_at_least_100_microvolt_per_K": {"highest_power_factor_over_relaxation_time_1e10_W_per_m_K2_s": {"300 K": 2.0, "600 K": 9.2, "900 K": 20}, "doping_at_that_power_factor_per_cm3": {"300 K": 2e+19, "600 K": 9e+19, "900 K": 3e+20}, "seebeck_coefficient_at_that_power_factor_microvolt_per_K": {"300 K": -100, "600 K": -101, "900 K": -101}}, "gap_of_these_bands_eV": 0.27}, "ground_state": {"method": "r²SCAN+rVV10", "program": "dft", "energy_above_hull_meV_per_atom": 42, "magnetic_order": "none"}, "notes_on_the_results": {"notes": ["The bands are r²SCAN's, corrected by a fit to HSE06's own levels at 50 k-points. Near the edges the fit misses a point that is left out of it by about 13 meV, on average.", "The bands have a gap of 0.27 eV, against an overlap of 0.20 eV in r²SCAN with spin–orbit coupling. HSE06 was made self-consistent on a thin k-mesh, which can widen a narrow gap by about 0.05 eV.", "Within 0.3 eV of their bottom, the conduction bands have minima at the zone-boundary point k = (1, 0, −0.5) (one valley), at Γ (one valley, 0.13 eV higher) and at the zone-boundary point k = (0, 1, 0) (one valley, 0.27 eV higher). Here k is in the reciprocal axes of the conventional cell. Valleys with a barrier of under 15 meV between them count as one.", "If the real crystal has a gap, even HSE06 may leave it too narrow or closed, since the structure was relaxed without one, which can move the bonds that set it.", "The undoped crystal's own electrons and holes change the coefficient by 10 μV/K or more up to 10¹⁸ per cm³ at 600 K and up to 10¹⁹ at 900 K, and the second set's often at heavier doping and lower temperature too. Those values hang on the gap, and on giving electrons and holes the same relaxation time.", "A null Seebeck coefficient at one doping is where the Fermi level would lie over 0.5 eV beyond the gap, which wasn't calculated.", "The highest power factor is sought among the dopings of 10¹⁷ to 10²¹ per cm³ that give the coefficient the carriers' own sign, and leave the Fermi level within 0.5 eV of the gap. At 300, 600 and 900 K its coefficient is under 100 μV/K in size, so the carriers' own conduction of heat would leave a poor thermoelectric."]}, "run_times": {"this_property": ["r²SCAN single point (8 atoms, 48 k-points): 11 s on 4 vCPUs (AMD EPYC).", "r²SCAN single point (8 atoms, 420 k-points): 19 s on 16 vCPUs (AMD EPYC).", "r²SCAN single point with band energies, 2 runs (8 atoms, 200 k-points): 27 s (bands at 304 k-points) and 44 s (bands at 946 k-points) on 16 vCPUs (AMD EPYC).", "r²SCAN single point with band energies (8 atoms, 200 k-points, bands at 13 k-points): 32 s on 4 vCPUs (Intel Xeon).", "r²SCAN+SOC single point with band energies, 10 runs (8 atoms, 245 k-points): from 41 s (bands at 49 k-points) to 71 s (bands at 103 k-points) on 16 vCPUs (AMD EPYC), summing to 9.3 min.", "Gaussian-process model of a hybrid's correction to the bands, 4 runs: 2 to 4 s each on 4 vCPUs (AMD EPYC), summing to 11 s.", "HSE06+SOC single point with band energies, 3 runs (8 atoms, 16 k-points, light settings): from 2.0 min (bands at 12 k-points) to 2.9 min (bands at 18 k-points) on 16 vCPUs (AMD EPYC), summing to 7.2 min.", "BoltzTraP2, band interpolation and Boltzmann transport (8 atoms, 8 bands, 480 irreducible k-points): 28 s on 4 vCPUs (AMD EPYC).", "BoltzTraP2, band interpolation and search for valleys (8 atoms, 8 bands, 480 irreducible k-points): 22 s on 4 vCPUs (AMD EPYC).", "Together these used 4.9 vCPU-hours."]}}